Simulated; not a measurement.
{"subject": "A step of wet etching: the Si–O bond of Si(OH)₂–O in the ring Si(OH)₂O(Si(OH)₂O), attacked in water by OH⁻, with 3 further water molecules", "context": "The cluster is a free molecule that stands for one site of strained SiO₂, with no lattice to hold it. The etchant is met in TMAH, KOH and ammonia baths. Clusters and etchants are crossed systematically, so this needn't be a workable etch, and one step's rate isn't a film's etch rate.", "cluster_smiles": "O[Si]1(O)O[Si:1](O)(O)[O:2]1", "etchant_smiles": "[OH-:3]", "numbered_atoms": "1 is the centre, 2 leaves it, and 3 or an atom like it attacks. Protons on N, O, S and halogens are free to move, so the names are of the starting forms.", "total_charge": -1, "method": {"search": "A learned potential (OrbMol-v2), with a correction for the solvent that we fitted to DFT, searched at random for the complexes, intermediates and saddles, with protons passing directly or by way of the other molecules. It kept only paths on which the named etchant breaks the named bond, though a water may bind the centre too, and which leave the cluster's other bonds whole. So an attack by another of the molecules, on another bond or on a capping group may be faster. Most of that search ran on a quicker network that we taught to copy the potential, which then refined the lowest. All structures are closed shells, so no path by way of radicals, or of the solid's own electrons and holes, was searched.", "structures_and_vibrations": "B3LYP-D4 in PySCF, in a C-PCM continuum of water with SMD's radii (but at least 2 Å for metals), then converged the lowest candidates, followed each saddle downhill to both its ends by relaxations in short steps, and gave the vibrations, by differences of its forces. Its basis is def2-SVP on H to F, and def2-TZVP on heavier atoms without the main groups' f functions, with diffuse functions on N, chalcogens and halogens. Every structure, vibration and energy here is from DFT or beyond. ", "energies": "Final energies are single points by PySCF, in the def2-TZVPD basis with density fitting, in SMD's continuum of water at 25 °C, with SMD18's radii for Br and I and at least 2 Å for each metal. Elements past Kr have def2's scalar-relativistic core potentials, and there is no other relativity, no spin–orbit coupling and no counterpoise correction. The second continuum is C-PCM, with 1.2 times the van der Waals radii (1.32 Å for H, and at least 2.4 Å for metals) and no surface tensions. The values in a vacuum are on the same structures. There most ions with two or more negative charges don't bind their last electrons, which only the basis holds in. CCSD(T) is a composite estimate of its basis limit in a vacuum, with ωB97M-V's solvation energy added: Hartree–Fock in quadruple zeta, MP2's correlation extrapolated from triple and quadruple zeta (both by PySCF), and Psi4's DLPNO-CCSD(T) less its local MP2 in triple zeta, with its normal cut-offs, but for a tight one on pairs and looser ones on triples. The bases are jun-cc-pV(n+d)Z for H, B to F and Al to Cl, cc-pwCVnZ for the d block, and aug-cc-pwCVnZ less its highest diffuse shell for the heavier p block, with core potentials from Cu on. The d block's outer cores and the heavier p block's d shells are correlated, and other cores are frozen. On 14 small reactions of ours, the local approximation was 0.014 eV (0.6% of their mean size) from canonical CCSD(T) on average, and at most 0.04 eV (3%), and bound every complex a little too weakly.", "charges_and_bond_orders": "Charges, Wiberg's bond orders (both in intrinsic atomic orbitals) and frontier levels are ωB97M-V's in SMD. Atoms are numbered by their lines in that point's own structure, and angles are in degrees.", "free_energies": "A free energy adds to each method's energy the zero-point and thermal terms of a rigid rotor and harmonic oscillator, with Grimme's free-rotor entropy for soft modes, at 1 mol/L. Each state is the lowest arrangement that was found for it, with no symmetry number or entropy of conformers, so values are for one bond. Changes of conformer and of hydrogen bonds, the moves of protons away from an intermediate's centre or within the reactants' and products' complexes, and a metal's uptake of water are all taken to be fast.", "barriers_and_rates": "The barrier is the largest rise in free energy along the path, from the separate reactants, their complex, or any intermediate that is reached before that rise's top. B3LYP-D4, with estimated thermal terms, judges which minima off the path are so reached. But where such a minimum seemed deep enough to raise the barrier, and its way in lay within about 30 kJ/mol of that top, ωB97M-V at 25 °C settles it for all methods. Every method's barrier is along the path that is lowest by ωB97M-V, which needn't be its own lowest. Rates are Eyring's, with no tunnelling or recrossing. The continuum is that of pure water at 25 °C at every temperature, which is a rough stand-in for a hot or concentrated bath, and its own entropy is counted in the energy. Bringing molecules together costs a gas's entropy here, so a barrier from the separate reactants probably grows too fast with temperature, by roughly 15 kJ/mol in 100 K, and these rates give no reliable activation energy."}, "known_errors": "These calculations missed their check against measurements, in every method. On 31 measured rates of molecules in water, ωB97M-V's barriers are 13 kJ/mol (17%) off on average, which is over a hundredfold in rate. It orders 49 of 53 clearly different pairs of molecules' rates rightly, but its differences are about as far off as the measured ones are large. Against 19 etch rates of Si, Ge and their compounds, each taken as one site's barrier, it's 27 kJ/mol (30%) off, and orders only 16 of 21 clear pairs rightly, so it doesn't predict selectivities. Its 22 activation energies are 30 kJ/mol (51%) too low on average. No molecule tested an oxidation, fluoride's attack on Si, or any bond of Si or Ge but Si–O, and nothing tested HfO₂, ZrO₂, a low-k film or any III–V compound but AlN. For Si–O bonds, ωB97M-V's barriers are 13 kJ/mol (19%) too high on average for four methylsiloxanes with H₃O⁺ and OH⁻, but 30 (30%) too low against six etch rates of silica. Water's own path also runs in such a bath, so a barrier above water's doesn't mean that this etchant slows the step. In our own tests, three new searches in place of the one, with an earlier and less thorough way of following them up, moved 102 barriers by 4 kJ/mol (6%) on average, 13 of them by over 10, and by at most 26. Converging and vibrating the structures again in a triple-zeta basis on every atom moved 21 smaller cases' barriers by 1.2 kJ/mol (1.4%) on average, and by at most 4. The forces leave out the grid's response. Adding it, on a finer grid, moved 34 structures' free energies by 0.3 kJ/mol on average (0.4% of a typical barrier), and by at most 3.", "separate_reactants": {"about": "The zero of every level is the cluster alone at 1 mol/L, and the etchant together with its waters at 1 mol/L, each in the continuum.", "cluster": {"centre": "Si5", "centre's_charge": 1.97, "centre's_neighbours": [{"atoms": "Si5–O8", "group": "O(Si), which leaves", "length_ang": 1.678, "bond_order": 0.66, "charge": -1.06, "hydrogen_bonds_accepted": 0}, {"atoms": "Si5–O4", "group": "O(Si)", "length_ang": 1.677, "bond_order": 0.66, "charge": -1.06, "hydrogen_bonds_accepted": 0, "angle_from_the_leaving_atom": 88}, {"atoms": "Si5–O6", "group": "OH", "length_ang": 1.614, "bond_order": 0.8, "charge": -0.89, "hydrogen_bonds_accepted": 0, "angle_from_the_leaving_atom": 116}, {"atoms": "Si5–O7", "group": "OH", "length_ang": 1.614, "bond_order": 0.8, "charge": -0.89, "hydrogen_bonds_accepted": 0, "angle_from_the_leaving_atom": 116}], "highest_filled_eV": -11.492, "lowest_empty_eV": 0.429}, "etchant_with_its_waters": {"molecules": "OH⁻ + 3 H₂O", "highest_filled_eV": -9.85}}, "mechanism": "associative: the centre takes a new group, and the bond breaks afterwards", "lowest_path_found": [{"point": "the reactants' complex", "molecules": "Si₂H₃O₆⁻ + 4 H₂O", "free_energy_at_25_C_kJ_per_mol": {"ωB97M-V": -39.8, "PBE0-D3(BJ)": -38.5, "r²SCAN-D4": -42.9, "LC-ωPBE-D3(BJ)": -32.4, "CCSD(T)": -38.8, "ωB97M-V in C-PCM": -41.1}, "energy_without_thermal_terms_by_ωB97M-V_kJ_per_mol": -124.2, "centre": "Si5", "centre's_charge": 1.92, "centre's_neighbours": [{"atoms": "Si5–O8", "group": "O(Si), which leaves", "length_ang": 1.67, "bond_order": 0.67, "charge": -1.08, "hydrogen_bonds_accepted": 0}, {"atoms": "Si5–O4", "group": "O(Si)", "length_ang": 1.67, "bond_order": 0.67, "charge": -1.08, "hydrogen_bonds_accepted": 0, "angle_from_the_leaving_atom": 89}, {"atoms": "Si5–O6", "group": "OH", "length_ang": 1.625, "bond_order": 0.79, "charge": -0.92, "hydrogen_bonds_accepted": 0, "angle_from_the_leaving_atom": 114}, {"atoms": "Si5–O7", "group": "OH", "length_ang": 1.615, "bond_order": 0.81, "charge": -0.93, "hydrogen_bonds_accepted": 0, "angle_from_the_leaving_atom": 116}]}, {"point": "saddle 1", "what": "Between the two ends of its descents, Si5–O12 forms, H19 moves from O10 to O6 and H23 moves from O12 to O10.", "unstable_mode_per_cm": "861i", "that_mode_mostly_changes": ["O10–H19", "O6–H19"], "free_energy_at_25_C_kJ_per_mol": {"ωB97M-V": 4.5, "PBE0-D3(BJ)": 2.2, "r²SCAN-D4": -7.1, "LC-ωPBE-D3(BJ)": 6.7, "CCSD(T)": 10.3, "ωB97M-V in C-PCM": -0.4}, "energy_without_thermal_terms_by_ωB97M-V_kJ_per_mol": -69.3, "centre": "Si5", "centre's_charge": 1.85, "centre's_neighbours": [{"atoms": "Si5–O8", "group": "O(Si), which leaves", "length_ang": 1.795, "bond_order": 0.52, "charge": -1.08, "hydrogen_bonds_accepted": 0}, {"atoms": "Si5–O4", "group": "O(Si)", "length_ang": 1.728, "bond_order": 0.59, "charge": -1.04, "hydrogen_bonds_accepted": 1, "angle_from_the_leaving_atom": 83}, {"atoms": "Si5–O6", "group": "OH", "length_ang": 1.627, "bond_order": 0.82, "charge": -0.99, "hydrogen_bonds_accepted": 1, "angle_from_the_leaving_atom": 98}, {"atoms": "Si5–O7", "group": "OH", "length_ang": 1.662, "bond_order": 0.72, "charge": -0.91, "hydrogen_bonds_accepted": 0, "angle_from_the_leaving_atom": 93}, {"atoms": "Si5–O12", "group": "OH₂", "length_ang": 1.975, "bond_order": 0.37, "charge": -0.74, "hydrogen_bonds_accepted": 0, "angle_from_the_leaving_atom": 169}], "other_changing_bonds": [{"atoms": "O6–H19", "length_ang": 1.175, "bond_order": 0.46}, {"atoms": "O10–H19", "length_ang": 1.253, "bond_order": 0.39}, {"atoms": "O10–H23", "length_ang": 1.508, "bond_order": 0.21}, {"atoms": "O12–H23", "length_ang": 1.041, "bond_order": 0.63}]}, {"point": "intermediate 1", "what": "an adduct", "molecules": "Si₂H₅O₇⁻ + 3 H₂O", "free_energy_at_25_C_kJ_per_mol": {"ωB97M-V": -64.4, "PBE0-D3(BJ)": -60.0, "r²SCAN-D4": -64.0, "LC-ωPBE-D3(BJ)": -58.7, "CCSD(T)": -63.0, "ωB97M-V in C-PCM": -68.4}, "energy_without_thermal_terms_by_ωB97M-V_kJ_per_mol": -149.2, "centre": "Si5", "centre's_charge": 1.88, "centre's_neighbours": [{"atoms": "Si5–O8", "group": "O(Si), which leaves", "length_ang": 1.934, "bond_order": 0.4, "charge": -1.05, "hydrogen_bonds_accepted": 1}, {"atoms": "Si5–O4", "group": "O(Si)", "length_ang": 1.716, "bond_order": 0.62, "charge": -1.07, "hydrogen_bonds_accepted": 0, "angle_from_the_leaving_atom": 80}, {"atoms": "Si5–O6", "group": "OH", "length_ang": 1.676, "bond_order": 0.7, "charge": -0.93, "hydrogen_bonds_accepted": 0, "angle_from_the_leaving_atom": 90}, {"atoms": "Si5–O7", "group": "OH", "length_ang": 1.716, "bond_order": 0.62, "charge": -0.96, "hydrogen_bonds_accepted": 0, "angle_from_the_leaving_atom": 175}, {"atoms": "Si5–O10", "group": "OH", "length_ang": 1.682, "bond_order": 0.67, "charge": -0.88, "hydrogen_bonds_accepted": 1, "angle_from_the_leaving_atom": 88}]}, {"point": "saddle 2", "what": "Between the two ends of its descents, Si5–O8 breaks.", "unstable_mode_per_cm": "156i", "that_mode_mostly_changes": ["Si5–O8"], "free_energy_at_25_C_kJ_per_mol": {"ωB97M-V": -61.5, "PBE0-D3(BJ)": -56.5, "r²SCAN-D4": -61.5, "LC-ωPBE-D3(BJ)": -54.1, "CCSD(T)": -59.4, "ωB97M-V in C-PCM": -65.8}, "energy_without_thermal_terms_by_ωB97M-V_kJ_per_mol": -145.7, "centre": "Si5", "centre's_charge": 1.89, "centre's_neighbours": [{"atoms": "Si5–O8", "group": "O(Si), which leaves", "length_ang": 2.135, "bond_order": 0.28, "charge": -1.07, "hydrogen_bonds_accepted": 1}, {"atoms": "Si5–O4", "group": "O(Si)", "length_ang": 1.683, "bond_order": 0.67, "charge": -1.06, "hydrogen_bonds_accepted": 0, "angle_from_the_leaving_atom": 77}, {"atoms": "Si5–O6", "group": "OH", "length_ang": 1.663, "bond_order": 0.72, "charge": -0.92, "hydrogen_bonds_accepted": 0, "angle_from_the_leaving_atom": 85}, {"atoms": "Si5–O7", "group": "OH", "length_ang": 1.693, "bond_order": 0.66, "charge": -0.95, "hydrogen_bonds_accepted": 0, "angle_from_the_leaving_atom": 176}, {"atoms": "Si5–O10", "group": "OH", "length_ang": 1.67, "bond_order": 0.68, "charge": -0.88, "hydrogen_bonds_accepted": 1, "angle_from_the_leaving_atom": 86}]}, {"point": "the products' complex", "molecules": "Si₂H₅O₇⁻ + 3 H₂O", "free_energy_at_25_C_kJ_per_mol": {"ωB97M-V": -112.6, "PBE0-D3(BJ)": -111.9, "r²SCAN-D4": -119.6, "LC-ωPBE-D3(BJ)": -106.2, "CCSD(T)": -113.1, "ωB97M-V in C-PCM": -116.7}, "energy_without_thermal_terms_by_ωB97M-V_kJ_per_mol": -194.4, "centre": "Si5", "centre's_charge": 1.88, "centre's_neighbours": [{"atoms": "Si5–O8", "group": "OH(Si), which leaves", "length_ang": 4.351, "bond_order": 0, "charge": -0.92, "hydrogen_bonds_accepted": 0}, {"atoms": "Si5–O4", "group": "O(Si)", "length_ang": 1.66, "bond_order": 0.65, "charge": -1.04, "hydrogen_bonds_accepted": 0}, {"atoms": "Si5–O6", "group": "O", "length_ang": 1.588, "bond_order": 0.96, "charge": -1.09, "hydrogen_bonds_accepted": 2}, {"atoms": "Si5–O7", "group": "OH", "length_ang": 1.653, "bond_order": 0.72, "charge": -0.94, "hydrogen_bonds_accepted": 0}, {"atoms": "Si5–O9", "group": "OH", "length_ang": 1.656, "bond_order": 0.71, "charge": -0.93, "hydrogen_bonds_accepted": 0}]}], "barrier": {"at_25_C_kJ_per_mol": {"ωB97M-V": 44.2, "PBE0-D3(BJ)": 40.8, "r²SCAN-D4": 35.8, "LC-ωPBE-D3(BJ)": 39.1, "CCSD(T)": 49.1, "ωB97M-V in C-PCM": 40.7}, "range_over_the_methods_kJ_per_mol": 13.3, "that_range_as_percent_of_ωB97M-V's_barrier": 30, "by_ωB97M-V_it_runs": "from the reactants' complex to saddle 1", "its_parts_by_ωB97M-V_kJ_per_mol": {"energy_in_a_vacuum": 20.9, "the_continuum": 34.0, "zero_point_energy": -13.3, "thermal_enthalpy": -2.9, "minus_T_times_entropy": 5.6}, "the_same_rise_by_the_structures'_B3LYP-D4_kJ_per_mol": 49.8}, "rates": [{"celsius": 25, "barrier_by_ωB97M-V_kJ_per_mol": 44.2, "log10_of_the_rate_per_second_with_1_mol_per_L_of_etchant": {"ωB97M-V": 5.0, "PBE0-D3(BJ)": 5.7, "r²SCAN-D4": 6.5, "LC-ωPBE-D3(BJ)": 6.0, "CCSD(T)": 4.2, "ωB97M-V in C-PCM": 5.7}, "log10_of_the_dilute_rate_constant_from_the_separate_reactants_by_ωB97M-V_L_per_mol_s": "so high that the reactants' meeting would limit it"}, {"celsius": 80, "barrier_by_ωB97M-V_kJ_per_mol": 45.2, "log10_of_the_rate_per_second_with_1_mol_per_L_of_etchant": {"ωB97M-V": 6.2, "PBE0-D3(BJ)": 6.7, "r²SCAN-D4": 7.4, "LC-ωPBE-D3(BJ)": 7.0, "CCSD(T)": 5.5, "ωB97M-V in C-PCM": 6.7}}], "another_path": {"mechanism": "associative: the centre takes a new group, and the bond breaks afterwards", "points": ["the reactants' complex", {"point": "saddle 3", "what": "Between the two ends of its descents, Si5–O11 forms.", "unstable_mode_per_cm": "78i", "that_mode_mostly_changes": ["Si5–O11"], "free_energy_at_25_C_kJ_per_mol": {"ωB97M-V": -7.5, "PBE0-D3(BJ)": -2.0, "r²SCAN-D4": -7.1, "LC-ωPBE-D3(BJ)": 1.5, "CCSD(T)": -4.3, "ωB97M-V in C-PCM": -5.4}, "energy_without_thermal_terms_by_ωB97M-V_kJ_per_mol": -90.6, "centre": "Si5", "centre's_charge": 1.9, "centre's_neighbours": [{"atoms": "Si5–O8", "group": "O(Si), which leaves", "length_ang": 1.686, "bond_order": 0.64, "charge": -1.08, "hydrogen_bonds_accepted": 0}, {"atoms": "Si5–O4", "group": "O(Si)", "length_ang": 1.678, "bond_order": 0.66, "charge": -1.04, "hydrogen_bonds_accepted": 1, "angle_from_the_leaving_atom": 88}, {"atoms": "Si5–O6", "group": "OH", "length_ang": 1.637, "bond_order": 0.76, "charge": -0.9, "hydrogen_bonds_accepted": 0, "angle_from_the_leaving_atom": 104}, {"atoms": "Si5–O7", "group": "OH", "length_ang": 1.636, "bond_order": 0.76, "charge": -0.9, "hydrogen_bonds_accepted": 0, "angle_from_the_leaving_atom": 104}, {"atoms": "Si5–O11", "group": "OH₂", "length_ang": 2.44, "bond_order": 0.16, "charge": -0.77, "hydrogen_bonds_accepted": 0, "angle_from_the_leaving_atom": 171}]}, {"point": "intermediate 2", "what": "an adduct", "molecules": "Si₂H₅O₇⁻ + 3 H₂O", "free_energy_at_25_C_kJ_per_mol": {"ωB97M-V": -9.6, "PBE0-D3(BJ)": -6.6, "r²SCAN-D4": -12.3, "LC-ωPBE-D3(BJ)": -4.4, "CCSD(T)": -5.7, "ωB97M-V in C-PCM": -4.2}, "energy_without_thermal_terms_by_ωB97M-V_kJ_per_mol": -99.5, "centre": "Si5", "centre's_charge": 1.87, "centre's_neighbours": [{"atoms": "Si5–O8", "group": "O(Si), which leaves", "length_ang": 1.7, "bond_order": 0.64, "charge": -1.05, "hydrogen_bonds_accepted": 1}, {"atoms": "Si5–O4", "group": "O(Si)", "length_ang": 1.764, "bond_order": 0.56, "charge": -1.1, "hydrogen_bonds_accepted": 0, "angle_from_the_leaving_atom": 84}, {"atoms": "Si5–O6", "group": "OH", "length_ang": 1.663, "bond_order": 0.72, "charge": -0.92, "hydrogen_bonds_accepted": 0, "angle_from_the_leaving_atom": 121}, {"atoms": "Si5–O7", "group": "OH", "length_ang": 1.664, "bond_order": 0.72, "charge": -0.92, "hydrogen_bonds_accepted": 0, "angle_from_the_leaving_atom": 119}, {"atoms": "Si5–O11", "group": "OH₂", "length_ang": 1.909, "bond_order": 0.38, "charge": -0.7, "hydrogen_bonds_accepted": 0, "angle_from_the_leaving_atom": 90}]}, {"point": "saddle 4", "what": "Between the two ends of its descents, H15 moves from O6 to O9 and H17 moves from O9 to O12.", "unstable_mode_per_cm": "433i", "that_mode_mostly_changes": ["O12–H17", "O9–H17"], "free_energy_at_25_C_kJ_per_mol": {"ωB97M-V": 7.2, "PBE0-D3(BJ)": 2.7, "r²SCAN-D4": -7.3, "LC-ωPBE-D3(BJ)": 7.9, "CCSD(T)": 16.2, "ωB97M-V in C-PCM": 16.6}, "energy_without_thermal_terms_by_ωB97M-V_kJ_per_mol": -75.6, "centre": "Si5", "centre's_charge": 1.86, "centre's_neighbours": [{"atoms": "Si5–O8", "group": "O(Si), which leaves", "length_ang": 1.724, "bond_order": 0.61, "charge": -1.04, "hydrogen_bonds_accepted": 1}, {"atoms": "Si5–O4", "group": "O(Si)", "length_ang": 1.827, "bond_order": 0.5, "charge": -1.11, "hydrogen_bonds_accepted": 0, "angle_from_the_leaving_atom": 82}, {"atoms": "Si5–O6", "group": "OH", "length_ang": 1.772, "bond_order": 0.53, "charge": -0.85, "hydrogen_bonds_accepted": 1, "angle_from_the_leaving_atom": 93}, {"atoms": "Si5–O7", "group": "OH", "length_ang": 1.68, "bond_order": 0.69, "charge": -0.93, "hydrogen_bonds_accepted": 0, "angle_from_the_leaving_atom": 120}, {"atoms": "Si5–O11", "group": "OH", "length_ang": 1.678, "bond_order": 0.7, "charge": -0.92, "hydrogen_bonds_accepted": 0, "angle_from_the_leaving_atom": 119}], "other_changing_bonds": [{"atoms": "O6–H15", "length_ang": 1.441, "bond_order": 0.24}, {"atoms": "O9–H15", "length_ang": 1.062, "bond_order": 0.59}, {"atoms": "O9–H17", "length_ang": 1.14, "bond_order": 0.49}, {"atoms": "O12–H17", "length_ang": 1.298, "bond_order": 0.35}]}, "intermediate 1", "saddle 2", "the products' complex"], "barrier_at_25_C_kJ_per_mol": {"ωB97M-V": 47.0, "PBE0-D3(BJ)": 41.2, "r²SCAN-D4": 35.8, "LC-ωPBE-D3(BJ)": 40.3, "CCSD(T)": 55.0, "ωB97M-V in C-PCM": 57.7}}, "net_reaction": {"about": "That bond's reaction with the neutral reagent, between separate molecules in the continuum with no explicit water, each at 1 mol/L but for water, which is pure. Against eight measured equilibria, ωB97M-V's net reactions are 28 kJ/mol (109%) too favourable for the four in which HF replaces a borate's OH, and 6 (47%) off on average for the rest.", "smiles": "O + O[Si]1(O)O[Si](O)(O)O1 >> O[Si](O)(O)O[Si](O)(O)O", "free_energy_at_25_C_kJ_per_mol": {"ωB97M-V": -75.8, "PBE0-D3(BJ)": -73.6, "r²SCAN-D4": -78.4, "LC-ωPBE-D3(BJ)": -73.1, "CCSD(T)": -76.7, "ωB97M-V in C-PCM": -78.4}, "energy_without_thermal_terms_by_ωB97M-V_kJ_per_mol": -105.1}, "other_saddles_or_held_points": {"about": "These are the structures' own B3LYP-D4 energies, with no thermal terms, above the reactants' complex. None is on the paths above.", "list": [{"between": ["the products' complex", "intermediate 2"], "is_a_saddle": true, "energy_kJ_per_mol": 58.7, "changing_bonds_ang": ["O–H 1.15", "O–H 1.27", "O–H 1.58"]}]}, "starts_in_the_search": 9663, "series": ["Rings of O and Si(OH)₂, in which what changes is the ring's size", "Si(OH)₂–O in the ring Si(OH)₂O(Si(OH)₂O) with each etchant"], "structures_ang": {"the separate cluster": ["O 1.594 0.560 -1.748", "Si 0.501 0.804 -0.583", "O 0.276 2.393 -0.418", "O 0.780 -0.010 0.857", "Si -0.673 -0.838 0.728", "O -0.571 -2.446 0.640", "O -1.752 -0.583 1.901", "O -0.947 -0.028 -0.715", "H 1.903 -0.333 -1.968", "H 0.868 3.029 -0.848", "H 0.028 -2.868 0.005", "H -2.009 0.319 2.148"], "the reactants' complex": ["O 0.194 -2.694 0.137", "Si 0.347 -1.090 -0.171", "O 1.535 -0.731 -1.130", "O -1.176 -0.429 -0.566", "Si -1.242 0.414 0.874", "O -2.454 -0.037 1.857", "O -1.313 2.022 0.740", "O 0.250 -0.211 1.289", "O -2.048 -2.784 1.858", "O 2.904 1.402 -0.216", "O 0.685 1.035 -2.979", "O 0.621 2.862 -0.871", "H -0.558 -2.904 0.736", "H 2.443 0.572 -0.529", "H -2.484 -1.015 1.989", "H -0.606 2.414 0.142", "H -2.788 -3.310 1.512", "H 3.101 1.244 0.719", "H -1.855 -3.171 2.728", "H 1.038 0.345 -2.348", "H 1.422 1.237 -3.574", "H 1.456 2.493 -0.497", "H 0.526 2.337 -1.701"], "saddle 1": ["O 2.699 -1.167 -2.169", "Si 1.535 -1.223 -1.028", "O 0.878 -2.700 -1.213", "O 0.431 0.027 -1.082", "Si 0.640 0.451 0.580", "O -0.320 -0.258 1.686", "O 1.708 1.648 1.013", "O 1.915 -0.811 0.504", "O -1.312 1.597 -2.384", "O -2.399 0.954 1.912", "O -0.824 -2.806 0.917", "O -0.713 1.858 0.285", "H 3.227 -0.358 -2.250", "H 0.223 -2.899 -0.492", "H -0.626 0.919 -2.173", "H 1.307 2.526 1.089", "H -0.870 2.237 -2.963", "H -2.416 1.454 2.741", "H -1.349 0.269 1.893", "H -0.513 -3.411 1.607", "H -0.654 -1.891 1.278", "H -1.037 1.928 -0.647", "H -1.529 1.655 0.899"], "intermediate 1": ["O 1.695 0.106 1.765", "Si 0.876 -1.082 1.023", "O 1.011 -2.317 2.097", "O 1.394 -1.475 -0.504", "Si -0.084 -1.215 -1.336", "O -1.227 -2.441 -1.345", "O 0.537 -1.581 -2.893", "O -0.614 -0.753 0.465", "O 1.643 2.561 0.728", "O -0.562 0.327 -1.808", "O -0.855 2.585 -0.305", "O -2.227 1.047 1.574", "H -0.758 1.798 -0.894", "H 0.598 -3.160 1.856", "H -1.734 -2.479 -0.521", "H 0.997 -2.429 -2.949", "H 2.256 2.663 -0.017", "H 1.696 1.017 1.355", "H -0.392 0.500 -2.746", "H 0.733 2.631 0.327", "H -1.394 2.229 0.438", "H -1.942 1.140 2.495", "H -1.646 0.329 1.193"], "saddle 2": ["O 1.681 0.098 1.760", "Si 0.821 -1.078 1.035", "O 1.032 -2.334 2.078", "O 1.353 -1.453 -0.502", "Si -0.042 -1.250 -1.422", "O -1.204 -2.438 -1.358", "O 0.582 -1.621 -2.951", "O -0.680 -0.759 0.556", "O 1.623 2.570 0.733", "O -0.527 0.297 -1.822", "O -0.875 2.565 -0.310", "O -2.216 1.090 1.622", "H -0.765 1.773 -0.888", "H 0.595 -3.168 1.853", "H -1.689 -2.422 -0.520", "H 1.005 -2.487 -3.028", "H 2.239 2.677 -0.007", "H 1.675 1.009 1.357", "H -0.359 0.517 -2.751", "H 0.715 2.632 0.327", "H -1.405 2.212 0.442", "H -1.915 1.221 2.534", "H -1.643 0.347 1.260"], "the products' complex": ["O 1.050 1.578 -1.605", "Si -0.056 0.417 -1.934", "O 0.620 -1.054 -2.106", "O -1.216 0.390 -0.796", "Si -1.563 0.211 0.817", "O -0.817 -1.056 1.418", "O -1.208 1.648 1.552", "O -0.690 0.773 -3.408", "O -3.213 0.172 0.951", "O 1.769 -0.696 1.795", "O -0.148 -2.880 -0.322", "O 1.535 1.870 1.048", "H 1.296 1.731 -0.658", "H 0.362 -1.775 -1.462", "H -3.636 -0.687 0.809", "H -0.263 1.906 1.483", "H -0.971 1.686 -3.566", "H 0.783 -0.873 1.668", "H 2.207 -1.217 1.105", "H 0.607 -3.360 0.050", "H -0.428 -2.220 0.395", "H 1.777 0.958 1.369", "H 2.204 2.477 1.399"], "saddle 3": ["O -1.700 -2.355 -0.713", "Si -2.059 -1.012 -0.002", "O -3.591 -0.523 -0.380", "O -0.974 0.304 -0.199", "Si -0.709 0.430 1.454", "O -1.414 1.662 2.269", "O 0.697 -0.140 2.066", "O -1.788 -0.851 1.656", "O 2.886 1.229 -0.542", "O 1.092 -0.180 -1.973", "O 0.750 2.264 0.774", "O 0.736 -2.883 -1.517", "H 0.338 0.085 -1.398", "H -3.916 0.283 0.049", "H -0.904 2.483 2.333", "H 1.440 0.473 2.153", "H 3.399 0.652 0.043", "H 2.330 0.615 -1.095", "H 1.089 -1.165 -1.894", "H 0.298 2.833 0.132", "H 1.561 1.937 0.300", "H 0.649 -3.429 -2.312", "H -0.213 -2.712 -1.206"], "intermediate 2": ["O -2.617 -0.728 -0.679", "Si -2.000 0.577 -0.066", "O -2.879 1.901 -0.548", "O -1.643 0.661 1.558", "Si 0.080 0.921 1.282", "O 0.637 -0.437 2.064", "O 0.208 2.399 2.036", "O -0.344 0.858 -0.363", "O 0.860 -0.950 -2.035", "O 3.005 -0.796 -0.451", "O 1.908 1.175 0.797", "O -1.110 -2.751 -1.331", "H 2.256 -1.005 -1.078", "H -2.593 2.757 -0.195", "H -0.081 -0.980 2.420", "H -0.638 2.710 2.391", "H 0.447 -0.219 -1.516", "H 0.241 -1.703 -1.872", "H 3.086 -1.570 0.127", "H 2.367 0.392 0.324", "H 2.087 1.972 0.271", "H -1.558 -3.201 -2.062", "H -1.723 -1.982 -1.074"], "saddle 4": ["O -2.544 0.434 0.914", "Si -1.615 -0.839 0.964", "O -2.485 -2.260 0.953", "O -0.412 -0.981 2.081", "Si 0.917 -1.004 0.829", "O 2.100 -0.952 -0.490", "O 1.618 0.399 1.429", "O -0.427 -0.914 -0.248", "O 2.025 1.082 -1.939", "O -1.767 2.556 -0.346", "O 1.479 -2.509 1.315", "O -0.398 1.023 -2.045", "H -1.211 3.072 0.257", "H -3.418 -2.172 0.709", "H 2.131 0.230 -1.314", "H 1.131 0.736 2.194", "H 0.892 1.169 -2.026", "H -2.066 1.738 0.191", "H -0.477 0.212 -1.458", "H 0.949 -2.874 2.039", "H 2.064 -1.724 -1.073", "H -0.848 1.728 -1.492", "H 2.361 1.849 -1.447"]}, "run_times": ["search by a learned potential (OrbMol-v2) plus a model of solvation, 4 runs (11 to 23 atoms): 83 to 925 s each on 16 vCPUs (AMD EPYC, Intel Xeon).", "convergence of saddles, with the descents to their ends, by B3LYP-D4 in C-PCM water, in PySCF, 5 runs (23 atoms): 427 to 512 s each on 8 vCPUs (AMD EPYC, Intel Xeon).", "relaxation of the lowest candidates by B3LYP-D4 in C-PCM water, in PySCF, 5 runs (15 to 23 atoms): 249 to 381 s each on 8 vCPUs (AMD EPYC, Intel Xeon).", "vibrations by B3LYP-D4 in C-PCM water, in PySCF, 10 runs (12 to 23 atoms): 85 to 757 s each on 16 vCPUs (AMD EPYC, Intel Xeon).", "def2-TZVPD single points in PySCF, in four functionals in SMD water, and in ωB97M-V also in C-PCM and a vacuum, 14 runs (3 to 23 atoms): 18 to 1,094 s each on 4 vCPUs (AMD EPYC, Intel Xeon).", "relaxation of the lowest candidates by B3LYP-D4 in C-PCM water, in PySCF, 3 runs (3 to 12 atoms): 17 to 183 s each on 4 vCPUs (AMD EPYC, Intel Xeon).", "vibrations by B3LYP-D4 in C-PCM water, in PySCF, 2 runs (3 to 11 atoms): 7 to 101 s each on 4 vCPUs (AMD EPYC).", "search by a learned potential (OrbMol-v2) plus a model of solvation (3 atoms): 10 s on 4 vCPUs (AMD EPYC)."]}